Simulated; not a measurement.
{"formula": "K3Nb3Si2O13", "space_group": "P-62c", "property": "elastic stiffness", "method": {"name": "r²SCAN, from the stresses under small strains with the atoms relaxed, at 0 K", "program": "dft", "known_error": "In our tests of r²SCAN on semiconductors and insulators without moments, the bulk modulus was typically 6% from the measured one (167 crystals), and the shear modulus 4%, mostly too high (57)."}, "notes": ["The remaining notes are on the crystal's structure and ground state.", "A real form can lie above another if it is made at high pressure or temperature. DFT can also misrank two forms, as r²SCAN puts rutile above anatase, and hcp Co above bcc.", "The gap in r²SCAN is typically 20 to 30% too narrow, by our tests."], "caution": "Some of these results are doubtful; see the notes after them.", "structure": {"cell": {"a": 9.117, "c": 7.828}, "sites": [["K", "6h", 0.4143, 0.0284, 0.25], ["Nb", "6g", 0.7622, 0, 0], ["Si", "4f", "1/3", "2/3", 0.0427], ["O", "2c", "1/3", "2/3", 0.25], ["O", "6g", 0.1758, 0, 0], ["O", "6h", 0.0148, 0.7544, 0.25], ["O", "12i", 0.1809, 0.6937, 0.5221]], "relaxed_in": "r²SCAN", "starting_structure": "a measured one from the Crystallography Open Database"}, "values": {"bulk_modulus_GPa": null, "shear_modulus_GPa": null, "young_modulus_GPa": null, "poisson_ratio": null, "elastically_stable": null, "elastic_constants_GPa": null, "density_g_per_cm3": 3.89}, "ground_state": {"method": "r²SCAN", "program": "dft", "energy_above_hull_meV_per_atom": 7, "magnetic_order": "none"}, "notes_on_the_results": {"notes": ["A strain of about 1% moves atoms by up to 0.17 Å, too far for the stresses to be taken as linear in it, so there are no reliable elastic constants. The crystal is very soft along that motion, or unstable. Atoms of the site O1, counting that element's sites in the structure's order, move furthest, one of them roughly along b, under the strain ε₁ = −0.2%, ε₂ = −0.8%, ε₄ = −0.8%, ε₅ = +1.3%, ε₆ = −0.9% (x along a and y in the plane of a and b).", "A linear fit to the stresses all the same gives, in GPa, C₁₁ = 237, C₁₂ = 97.5, C₁₃ = 50.7, C₃₃ = 277, C₄₄ = 62.6 (atoms relaxed under strains of about 1%, x along a and y in the plane of a and b). Hill's mean of those gives a bulk modulus of 128 GPa and a shear modulus of 74.0 GPa. These numbers may be far off, and don't count as results.", "The remaining notes are on the crystal's structure and ground state.", "The crystal lies 7 meV per atom above another structure of this formula, one built by analogy with a form of K₃U₃Si₂O₁₃, in space group P31c."]}, "run_times": {"this_property": ["r²SCAN relaxation in a fixed cell for the elastic constants, 4 runs (42 atoms, 4×4×4 k-mesh): from 37 s (5 steps) to 2.5 min (10 steps) on 16 vCPUs (AMD EPYC), summing to 6.2 min."]}}